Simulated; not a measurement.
{"material": "amorphous Fe₆₇B₂₁W₁₂", "nominal_atomic_percent": {"B": 21.0, "Fe": 67.0, "W": 12.0}, "how_its_cells_were_made": "The learned potential PET-OMat-S 1.0 cooled 4 melts of about 100 atoms (starting temperature 3100 to 3500 K) at 86 to 97 K/ps, with its pressure corrected to DFT's, to 45% of their starting temperature, and then to 300 K in a few ps. VASP, in r²SCAN at one k-point, with collinear spin from a ferromagnetic start, then relaxed each glass's atoms and volume at 0 K. So fast a quench leaves more disorder than a real glass has, and the composition may really crystallise or unmix.", "cell": "Number 2 of 4. One cell's values scatter about the glass's.", "atoms_in_the_cell": {"B": 22, "Fe": 69, "W": 12}, "structure": {"method": "A learned potential's quench, relaxed in r²SCAN by VASP.", "cubic_cell_side_angstrom": 10.406, "positions_angstrom": {"B": [[3.85, 4.67, 9.35], [2.58, 3.09, 5.75], [3.0, 3.15, 9.6], [3.91, 0.26, 1.13], [1.49, 2.71, 9.04], [10.22, 5.06, 10.31], [1.87, 1.01, 3.42], [8.52, 6.07, 6.37], [5.68, 7.09, 8.81], [8.53, 10.13, 7.72], [2.01, 4.17, 2.33], [6.83, 1.61, 10.39], [4.9, 1.89, 3.91], [4.84, 1.98, 7.15], [0.86, 10.33, 9.69], [5.22, 5.05, 6.43], [7.6, 2.9, 5.64], [6.21, 0.68, 3.53], [5.91, 5.5, 1.05], [6.38, 7.77, 3.27], [0.73, 8.25, 6.25], [8.58, 7.86, 10.23]], "Fe": [[8.78, 1.81, 6.97], [5.64, 8.09, 6.85], [5.26, 9.19, 4.65], [3.87, 3.84, 7.54], [4.82, 6.75, 2.21], [1.79, 7.23, 8.13], [7.32, 7.33, 4.97], [3.79, 0.25, 3.13], [9.35, 6.09, 8.57], [5.9, 5.0, 9.4], [5.05, 6.41, 4.8], [9.9, 9.57, 0.73], [1.46, 6.86, 4.38], [2.81, 1.82, 7.55], [1.8, 8.55, 10.16], [4.14, 6.51, 10.25], [3.23, 5.45, 3.47], [8.81, 8.03, 6.62], [4.59, 10.28, 7.08], [1.86, 10.2, 1.63], [6.41, 7.46, 0.34], [3.4, 1.02, 5.33], [7.75, 9.55, 3.96], [2.77, 2.12, 1.35], [6.75, 6.06, 7.33], [8.65, 4.22, 7.02], [3.75, 8.65, 0.97], [1.24, 4.32, 4.44], [2.31, 6.29, 1.35], [6.82, 3.68, 1.05], [5.27, 0.01, 10.04], [1.33, 3.83, 0.46], [2.99, 2.79, 3.64], [4.13, 6.23, 7.77], [7.59, 3.33, 9.15], [0.91, 8.07, 2.32], [7.3, 8.39, 8.55], [7.23, 9.8, 6.18], [0.94, 1.65, 5.31], [8.58, 1.31, 4.55], [9.24, 3.36, 0.76], [3.31, 8.2, 3.33], [5.02, 2.64, 9.5], [0.42, 2.61, 2.8], [9.98, 10.14, 6.01], [4.0, 4.27, 0.99], [8.55, 3.92, 2.91], [9.55, 3.45, 5.01], [1.79, 5.01, 8.82], [2.74, 5.32, 6.07], [7.02, 4.83, 5.13], [8.19, 5.66, 0.42], [1.69, 9.56, 4.59], [5.35, 4.35, 3.0], [7.54, 9.71, 0.07], [0.48, 1.27, 8.07], [2.87, 0.68, 9.71], [9.99, 3.54, 8.91], [9.31, 5.85, 4.47], [7.19, 5.89, 2.73], [6.11, 1.34, 5.6], [0.92, 3.52, 6.93], [0.28, 6.13, 6.5], [0.03, 7.05, 0.18], [4.68, 3.45, 5.28], [9.88, 8.18, 4.41], [6.33, 3.37, 7.17], [6.83, 2.72, 3.74], [0.47, 1.56, 0.54]], "W": [[1.94, 9.8, 7.45], [5.9, 9.48, 2.02], [5.33, 1.85, 1.7], [4.05, 8.64, 8.82], [0.06, 5.43, 2.22], [8.53, 7.96, 2.14], [8.05, 1.12, 1.92], [6.63, 0.88, 8.22], [10.2, 10.41, 3.14], [10.03, 8.83, 8.62], [8.93, 1.08, 9.57], [3.19, 8.02, 6.03]]}}, "density": {"method": "The volume that VASP's r²SCAN gave after the learned potential's quench.", "known_error": "Against 31 measured amorphous metals it was 3% high on average, and its root-mean-square error in a change was 9%.", "g_per_cm3": 9.28}}